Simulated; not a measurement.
{"formula": "Ca5GeBr12", "space_group": "C2/m", "property": "relaxed structure and formation energy", "method": {"name": "r²SCAN+rVV10", "program": "dft", "known_error": "On layered crystals in our tests, it missed measured formation enthalpies by 0.08 eV per atom and volumes by 1.9% on average. Its competing phases and elements may have used any of our builds. Put on one zero, their energies agreed within 0.13 meV per atom in nine of ten, but about one magnetic run in fifty ended in another state."}, "notes": ["A learned potential took the relaxation's first steps, and DFT finished it. No distortion of lower symmetry was looked for, except any that an order of spins or orbitals brings, so the crystal may be unstable against one.", "The hull is built from a list of measured and predicted phases of these elements, in the same method. Most of those were relaxed by a learned potential and then loosely by DFT, which in a few left the potential's cell as it was.", "A label such as Ca1 counts that element's sites, in the structure's order.", "The formation energy is relative to fcc Ca, diamond Ge and solid Br₂.", "Our list of phases has no other structure of this formula, so none was compared.", "The gap of a halide in r²SCAN+rVV10 is typically 25 to 35% too narrow, by our tests."], "caution": "Some of these results are doubtful; see the notes after them.", "values": {"formation_energy_eV_per_atom": -2.006, "energy_above_hull_meV_per_atom": 3, "cohesive_energy_eV_per_atom": 3.83, "band_gap_eV": 3.93, "density_g_per_cm3": 3.59, "volume_Å3_per_atom": 31.67, "magnetic_order": "none", "dimensions_of_bonding": 2, "is_polar": false, "nearest_neighbours_Å": {"Ge–Br": 2.83, "Ca–Br": 2.88}, "neighbours": {"Ca1, Ca2 and Ca3": "6 Br at 2.88 to 2.90 Å [CaBr₆ octahedron, angles 85 to 94°]", "Ge": "6 Br at 2.83 Å [GeBr₆ octahedron]", "Br1 and Br3": "1 Ge at 2.83 Å and 2 Ca at 2.90 Å", "Br2 and Br4": "3 Ca at 2.88 to 2.89 Å"}, "lowest_mixture_of_other_formulas": [{"formula": "CaBr2", "space_group": "R-3m", "share_of_atoms": 0.833, "formation_energy_eV_per_atom": -2.298, "structure_is_from": "Alexandria"}, {"formula": "GeBr2", "space_group": "P2_1/c", "share_of_atoms": 0.167, "formation_energy_eV_per_atom": -0.563, "structure_is_from": "the Materials Project"}], "energy_above_that_mixture_meV_per_atom": 3}, "structure": {"cell": {"a": 7.259, "b": 12.573, "c": 12.726, "beta": 100.96}, "sites": [["Ca", "2a", 0, 0, 0], ["Ca", "4g", 0, 0.3334, 0], ["Ca", "4h", 0, 0.1667, 0.5], ["Ge", "2d", 0, 0.5, 0.5], ["Br", "4i", 0.2156, 0, 0.6239], ["Br", "4i", 0.375, 0, 0.1256], ["Br", "8j", 0.2041, 0.3372, 0.6239], ["Br", "8j", 0.1245, 0.1668, 0.8737]], "relaxed_in": "r²SCAN+rVV10", "before_relaxation": {"source": "a calculated one from the Alexandria database", "space_group": "C2/m", "cell": {"a": 7.37, "b": 12.777, "c": 14.268, "beta": 90.04}, "sites": [["Ca", "2a", 0, 0, 0], ["Ca", "4g", 0, 0.3333, 0], ["Ca", "4h", 0, 0.1667, 0.5], ["Ge", "2d", 0, 0.5, 0.5], ["Br", "4i", 0.1742, 0, 0.6086], ["Br", "4i", 0.3335, 0, 0.1104], ["Br", "8j", 0.1631, 0.3371, 0.6087], ["Br", "8j", 0.1664, 0.1667, 0.8894]]}}, "notes_on_the_results": {"notes": ["Through their 6 Br, Ca1 and Ca2 each share edges with 6 Ca. Through its 6 Br, Ca3 shares edges with 3 Ca and 3 Ge. Through its 6 Br, Ge shares edges with 6 Ca.", "The strongest bonds, judged by their lengths, form layers, and the shortest contact between those is Br–Br at 3.92 Å.", "The CaBr₂ in the mixture lies 7 meV per atom below a measured form, which is in space group Pnnm (COD 4031227).", "No moments survive from a start with parallel spins.", "Whether the band gap is direct is left open, since the calculated cell is nearly 3 copies of a smaller one, whose bands it folds together."]}, "run_times": {"relaxation_and_ground_state": ["The learned potential PET-MAD, first guess at the structure, which DFT may not use (18 atoms): 13 s on 4 vCPUs (Intel Xeon).", "r²SCAN+rVV10 single point (18 atoms, 16 k-points, spin-polarised): 10 s on 16 vCPUs (Intel Xeon).", "r²SCAN+rVV10 relaxation, 3 runs (18 atoms): from 9 s (24 k-points, 2 steps) to 30 s (16 k-points, 7 steps) on 16 vCPUs (Intel Xeon), summing to 55 s.", "r²SCAN+rVV10 single point with band energies, 3 runs (18 atoms, 24 k-points): from 18 s (bands at 34 k-points) to 25 s (bands at 57 k-points) on 16 vCPUs (Intel Xeon), summing to 65 s.", "Together these used 36 vCPU-minutes."]}}